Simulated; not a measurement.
{"formula": "TeSe2", "space_group": "R-3m", "property": "lattice thermal conductivity", "of": {"temperature_K": 300}, "method": {"name": "harmonic phonons by finite displacements in r²SCAN+rVV10", "program": "Our DFT code for the forces and phonopy 4.13 for the interpolation, with our own scripts for the force constants and sums", "known_error": "In our tests of r²SCAN, 11 of 136 crystals with a measured structure had an imaginary mode, and in 7 crystals whose lowest mode was at 20i to 73i cm⁻¹, VASP's lay within 9 cm⁻¹ of it."}, "notes": ["Wavevectors q are in the reciprocal axes of the conventional cell.", "The values leave out spin–orbit coupling."], "caution": "The crystal's structure or ground state is in some doubt; see the notes after the results.", "values": {"conductivity_W_per_m_K": null}, "structure": {"cell": {"a": 3.92, "c": 20.69}, "sites": [["Te", "3a", 0, 0, 0], ["Se", "6c", 0, 0, 0.4141]], "relaxed_in": "r²SCAN+rVV10", "starting_structure": "a calculated one from the Open Quantum Materials Database"}, "ground_state": {"method": "r²SCAN+rVV10", "program": "our DFT code", "energy_above_hull_meV_per_atom": 48, "magnetic_order": "none"}, "notes_on_the_results": {"notes": ["No conductivity was calculated, since the Boltzmann equation needs every phonon to be real.", "There are imaginary modes at 1 of the 8 wavevectors that were calculated. The lowest calculated mode is 15i cm⁻¹ at q = (0, 0, 3/2). It has 64% of its kinetic energy on Se and 36% on Te, and moves the atoms mostly perpendicular to c. Se moves furthest. So the crystal would probably distort at 0 K, unless zero-point motion prevents it. Heat can make such a structure stable, which harmonic phonons can't show. The interpolation between the waves goes down to 39i cm⁻¹, which may be its own error.", "The remaining notes are on the crystal's structure and ground state.", "The crystal lies 48 meV per atom above another structure of this formula, one from the Materials Project in space group C2, whose strongest bonds, judged by their lengths, form chains.", "In r²SCAN+rVV10, a gap as narrow as this crystal's is often half the real one, or less."]}, "run_times": {"this_property": ["Our DFT code, r²SCAN+rVV10 single point, 5 runs (3 atoms, 800 k-points): 13 to 39 s each on 4 vCPUs (AMD EPYC), summing to 2.8 min.", "Our DFT code, r²SCAN+rVV10 single point, 22 runs: from 18 s (6 atoms, 400 k-points) to 57 s (12 atoms, 200 k-points) on 16 vCPUs (AMD EPYC), summing to 11 min.", "Our DFT code, r²SCAN DFPT permittivity and Born charges with their ground state (3 atoms, 500 k-points, further k-points of its own for the field's response): 2.1 min on 4 vCPUs (AMD EPYC).", "phonopy, phonon spectrum and thermal properties from given force constants (3 atoms): 1 s on 4 vCPUs (Intel Xeon).", "phonopy, phonon density of states from given force constants (3 atoms): 1 s on 4 vCPUs (Intel Xeon).", "Together these used 3.3 vCPU-hours."]}}